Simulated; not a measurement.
{"formula": "Ho4O4(BO3)Cl", "space_group": "P2_1/c", "property": "band gap under pressure", "method": {"name": "r²SCAN, from cells of slightly less and more volume with the shape and atoms relaxed, at 0 K", "program": "our DFT code", "known_error": "In our tests of r²SCAN on nine mostly stiff crystals without moments, the gap's dE/d ln V was on average 1.0 eV from the measured one and its dE/dP 7 meV per GPa, though a soft crystal's error per GPa can be many times that; none of those tests used our PAW files with 4f in the core."}, "notes": ["The remaining notes are on the crystal's structure and ground state.", "Ho is calculated as trivalent, with its 4f electrons held in the core, so their moment and levels are left out. Its PAW file is pslibrary's, regenerated with an added f projector that was set by agreement with VASP.", "The gap in r²SCAN is usually too narrow, but the 4f levels that are left out, above all Pr's and Tb's, can really lie inside a wide gap, and make the real one narrower still."], "caution": "Some of these results are doubtful; see the notes after them.", "values": {"gap_slope_with_pressure_meV_per_GPa": null, "gap_slope_with_log_volume_eV": null, "least_direct_gap_slope_with_log_volume_eV": null, "hydrostatic_bulk_modulus_GPa": 119}, "structure": {"cell": {"a": 8.517, "b": 7.958, "c": 12.129, "beta": 119.74}, "sites": [["Ho", "4e", 0.0701, 0.14, 0.4197], ["Ho", "4e", 0.0742, 0.6172, 0.4079], ["Ho", "4e", 0.2967, 0.124, 0.7785], ["Ho", "4e", 0.319, 0.6141, 0.7795], ["B", "4e", 0.369, 0.1317, 0.0864], ["O", "4e", 0.0395, 0.1222, 0.5971], ["O", "4e", 0.075, 0.6209, 0.5928], ["O", "4e", 0.1802, 0.1176, 0.2827], ["O", "4e", 0.1891, 0.6377, 0.2731], ["O", "4e", 0.273, 0.1096, 0.957], ["O", "4e", 0.384, 0.2086, 0.6329], ["O", "4e", 0.4385, 0.5015, 0.6671], ["Cl", "4e", 0.383, 0.6534, 0.0318]], "relaxed_in": "r²SCAN", "starting_structure": "a calculated one from the Materials Project"}, "ground_state": {"method": "r²SCAN", "program": "our DFT code", "energy_above_hull_meV_per_atom": 0, "band_gap_eV": 5.39, "magnetic_order_without_4f_moments": "none"}, "notes_on_the_results": {"notes": ["With 2% less and more volume (steps of 0.02 in ln V), and the shape and atoms relaxed, the pressure changes by +2.57 and −2.19 GPa, which is a bulk modulus of 119 GPa. Each 1% of volume changes a by 0.35%, b by 0.21% and c by 0.18%, and the angles too.", "The r²SCAN gap changes by +21 meV when squeezed and by −49 meV when stretched. Those make no single slope. The squeezed side alone gives a dE/d ln V of −1.05 eV and the stretched side −2.44, and neither counts as a result.", "The least direct gap changes by +20 meV when squeezed and by −51 meV when stretched. Those make no single slope. The squeezed side alone gives a dE/d ln V of −1.01 eV and the stretched side −2.54, and neither counts as a result."]}, "run_times": {"this_property": ["Our DFT code, r²SCAN relaxation in a fixed cell, 7 runs (52 atoms, 60 k-points): from 79 s to 3.4 min (both of those: 5 steps) on 16 vCPUs (Intel Xeon), summing to 14 min.", "Our DFT code, r²SCAN single point with band energies, 3 runs (52 atoms, 18 k-points): from 42 s to 53 s (both of those: bands at 44 k-points) on 16 vCPUs (Intel Xeon), summing to 2.3 min.", "Together these used 4.5 vCPU-hours."]}}